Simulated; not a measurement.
{"formula": "Co6ZnP4", "space_group": "P-6m2", "property": "magnetic moments under pressure", "method": {"name": "r²SCAN, from cells of slightly less and more volume with the shape and atoms relaxed, at 0 K", "program": "dft", "known_error": "In our tests of r²SCAN on three strongly magnetic metals, the net moment's fall with pressure was within 12% of the measured one in two of them, but three times too small in YFe₂, and in 29 crystals whose d ln m/d ln V was 1 or more, another meta-GGA found no magnetic order in half, and typically differed by a factor of two in the rest."}, "notes": ["The remaining notes are on the crystal's structure and ground state.", "r²SCAN puts the magnetic metals Cr, Fe and Co too low in energy beside many of their compounds, so one that has been made can seem unstable, most of all where that element is among its competing phases.", "r²SCAN can give a metal moments that are too large, or that the real one lacks, and can choose the wrong order."], "values": {"log_moment_slope_with_log_volume": 3.03, "hydrostatic_bulk_modulus_GPa": 218}, "structure": {"cell": {"a": 6.547, "c": 3.278}, "sites": [["Co", "3j", 0.5356, 0.4644, 0], ["Co", "3k", 0.1959, 0.8041, 0.5], ["Zn", "1a", 0, 0, 0], ["P", "1c", "1/3", "2/3", 0], ["P", "3k", 0.8151, 0.1849, 0.5]], "relaxed_in": "r²SCAN", "starting_structure": "a calculated one, made by putting other elements into a structure from the Materials Project or the Crystallography Open Database and relaxing it with the learned potential PET-OMat"}, "ground_state": {"method": "r²SCAN", "program": "dft", "energy_above_hull_meV_per_atom": 25, "magnetic_order": "ferromagnetic"}, "notes_on_the_results": {"notes": ["With 2% less and more volume (steps of 0.02 in ln V), and the shape and atoms relaxed, in the same magnetic order, the pressure changes by +4.56 and −4.15 GPa, which is a bulk modulus of 218 GPa. Each 1% of volume changes a by 0.32% and c by 0.37%.", "The integral of the spin density's size, which is 0.22 μB per atom, changes by −6.07% when squeezed and by +6.03% when stretched, so d ln m/d ln V is 3.03. The net moment changes by −0.097 and +0.095 μB per formula unit."]}, "run_times": {"this_property": ["r²SCAN relaxation in a fixed cell, 5 runs (11 atoms, 960 k-points, spin-polarised): from 25 s (2 steps) to 44 s (4 steps) on 16 vCPUs (Intel Xeon), summing to 2.7 min."]}}